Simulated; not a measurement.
{"formula": "Sc3NiPd2Sn3", "space_group": "P-62m", "property": "phonon-limited electrical resistivity", "method": {"name": "An attempt at harmonic phonons and their coupling to the electrons by linear response in r²SCAN, without spin–orbit coupling", "program": "dft", "known_error": "In our tests, several metals that have been made had an imaginary phonon in PBEsol, and of the 48 that didn't, three had one in r²SCAN."}, "structure": {"cell": {"a": 7.412, "c": 3.536}, "sites": [["Sc", "3f", 0.3911, 0, 0], ["Ni", "1a", 0, 0, 0], ["Pd", "2d", "1/3", "2/3", 0.5], ["Sn", "3g", 0.7374, 0, 0.5]], "relaxed_in": "r²SCAN", "starting_structure": "a calculated one from the Open Quantum Materials Database"}, "values": {"resistivity_300K_microohm_cm": null}, "ground_state": {"method": "r²SCAN", "program": "dft", "energy_above_hull_meV_per_atom": 0, "magnetic_order": "none"}, "notes_on_the_results": {"notes": ["No value is given. In r²SCAN it has an imaginary harmonic phonon, of 5.5i meV at q = (0, 0, 0.5) in the reciprocal axes of the cell that is given. The crystal may distort, or be held by its atoms' own motion, or the functional may be wrong. In that phonon, Pd has 80% of the atoms' mean square displacement and Sc 20%. That displacement is 80% along c and 20% in the plane of a and b. Of the mean square motion between Pd and its nearest neighbours (Sc and Sn), 6% is along the bonds and the rest across them."]}, "run_times": {"this_property": ["r²SCAN single point, 2 runs (9 atoms): 13 s (63 k-points) and 48 s (686 k-points) on 4 vCPUs (Intel Xeon).", "r²SCAN relaxation (9 atoms, 275 k-points, 4 steps): 35 s on 4 vCPUs (Intel Xeon).", "r²SCAN DFPT electron–phonon coupling with its ground state, Boltzmann resistivity and Eliashberg equations, stopped early after an imaginary phonon (9 atoms, 128 k-points, 16-point q-mesh): 3.4 min on 60 vCPUs (Intel Xeon).", "Together these used 3.5 vCPU-hours."]}}